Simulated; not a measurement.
{"formula": "ZrCoAl2", "space_group": "Pnma", "property": "magnetic ground state among collinear orders", "method": {"name": "r²SCAN", "program": "dft", "known_error": "On metals of V to Ni other than oxides and halides in our tests, it told rightly whether a magnet has a net moment or is an antiferromagnet in 82 of 96, made strong magnets' net moments 14% too large on average, and gave moments to 13 of 22 that have no magnetic order. Its competing phases and elements may have used any of our builds. Put on one zero, their energies agreed within 0.13 meV per atom in nine of ten, but about one magnetic run in fifty ended in another state."}, "notes": ["r²SCAN puts the magnetic metals Cr, Fe and Co too low in energy beside many of their compounds, so one that has been made can seem unstable, most of all where that element is among its competing phases."], "values": {"magnetic_order": "none", "kind_of_order_is_decided_in_this_method": true, "net_moment_μB_per_formula_unit": 0.0}, "structure": {"cell": {"a": 14.649, "b": 6.631, "c": 5.132}, "sites": [["Zr", "4c", 0.1064, 0.25, 0.2388], ["Zr", "4c", 0.3584, 0.25, 0.9545], ["Co", "4c", 0.1784, 0.25, 0.7098], ["Co", "4c", 0.4287, 0.25, 0.4923], ["Al", "8d", 0.0374, 0.0525, 0.7492], ["Al", "8d", 0.2122, 0.553, 0.9522]], "relaxed_in": "r²SCAN", "starting_structure": "a calculated one from the Alexandria database"}, "ground_state": {"method": "r²SCAN", "program": "dft", "energy_above_hull_meV_per_atom": 40}, "notes_on_the_results": {"notes": ["Another structure of this formula, one from Alexandria in space group Cmcm, lies 17 meV per atom below the crystal.", "No lower state came from starting with parallel or opposed spins."]}}